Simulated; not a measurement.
{"formula": "SrIr12B6", "space_group": "R-3m", "property": "relaxed structure and formation energy", "method": {"name": "r²SCAN", "program": "our DFT code", "known_error": "On alloys and other crystals with few anions or none in our tests, it missed measured formation enthalpies by 0.05 eV per atom and volumes by 1.5% on average. Its competing phases and elements may have used any of our builds. Put on one zero, their energies agreed within 0.13 meV per atom in nine of ten, but about one magnetic run in fifty ended in another state."}, "notes": ["A learned potential took the relaxation's first steps, and DFT finished it. No distortion of lower symmetry was looked for, except any that an order of spins or orbitals brings, so the crystal may be unstable against one.", "The values with spin–orbit coupling rest on a further run, with no atom moved. All the others leave it out. In our tests on six compounds, our DFT code and VASP differed by 0.01 eV per atom on average in the coupling's effect on the formation energy.", "The hull is built from a list of measured and predicted phases of these elements, in the same method. Most of those were relaxed by a learned potential and then loosely by DFT, which in a few left the potential's cell as it was.", "In our tests the cohesive energies of 22 transition metals missed by 0.4 eV per atom on average, and a compound carries its elements' errors in proportion.", "The states at the Fermi level are averaged over about 0.1 eV.", "A label such as Ir1 counts that element's sites, in the structure's order.", "The formation energy is relative to fcc Sr (ferromagnetic in r²SCAN, unlike the real metal; the moments lower that metal by about 8 meV per Sr atom), fcc Ir and α-rhombohedral B.", "Our list of phases has no other structure of this formula, so none was compared."], "structure": {"cell": {"a": 10.221, "c": 8.201}, "sites": [["Sr", "3a", 0, 0, 0], ["Ir", "18g", 0.3649, 0, 0.5], ["Ir", "18h", 0.0882, 0.9118, 0.3614], ["B", "18h", 0.1454, 0.8546, 0.6262]], "relaxed_in": "r²SCAN", "before_relaxation": {"source": "a calculated one from the Alexandria database", "space_group": "R-3m", "cell": {"a": 10.299, "c": 8.256}, "sites": [["Sr", "3a", 0, 0, 0], ["Ir", "18g", 0.3652, 0, 0.5], ["Ir", "18h", 0.0881, 0.9119, 0.3615], ["B", "18h", 0.1456, 0.8544, 0.6246]]}}, "values": {"formation_energy_eV_per_atom": -0.274, "energy_above_hull_meV_per_atom": 45, "cohesive_energy_eV_per_atom": 6.82, "band_gap_eV": 0.0, "states_at_fermi_level_per_eV_per_atom": 0.68, "unenhanced_sommerfeld_coefficient_mJ_per_K2_per_mol_of_atoms": 1.59, "density_g_per_cm3": 16.51, "volume_Å3_per_atom": 13.02, "magnetic_order": "none", "formation_energy_with_spin_orbit_eV_per_atom": -0.257, "band_gap_with_spin_orbit_eV": 0.0, "states_at_fermi_level_with_spin_orbit_per_eV_per_atom": 0.65, "dimensions_of_bonding": 3, "is_polar": false, "nearest_neighbours_Å": {"Ir–B": 2.22, "Sr–B": 3.34}, "neighbours": {"Sr": "6 B at 3.34 Å and 18 Ir (6 at 3.35 and 12 at 3.53 Å) [6 more B at 4.00 Å]", "Ir1": "4 B (2 at 2.22 and 2 at 2.23 Å), 7 Ir at 2.69 to 2.79 Å and 2 Sr at 3.53 Å", "Ir2": "3 B (2 at 2.25 and 1 at 2.40 Å), 9 Ir at 2.69 to 2.81 Å and 1 Sr at 3.35 Å", "B": "7 Ir at 2.22 to 2.40 Å and 1 Sr at 3.34 Å [BIr₇Sr square antiprism]"}, "lowest_mixture_of_other_formulas": [{"formula": "Ir2B", "space_group": "P2_1/m", "share_of_atoms": 0.632, "formation_energy_eV_per_atom": -0.202, "structure_is_from": "our own calculations"}, {"formula": "SrIr2B2", "space_group": "Fddd", "share_of_atoms": 0.263, "formation_energy_eV_per_atom": -0.728, "structure_is_from": "the Materials Project"}, {"formula": "Ir", "share_of_atoms": 0.105}], "energy_above_that_mixture_meV_per_atom": 45}, "notes_on_the_results": {"notes": ["The relaxed crystal is itself among the listed phases, one from Alexandria.", "No lower state came from starting with parallel or opposed spins."]}, "run_times": {"relaxation_and_ground_state": ["The learned potential PET-MAD, first guess at the structure, which DFT may not use (19 atoms): 14 s on 4 vCPUs (AMD EPYC).", "Our DFT code, r²SCAN single point, 3 runs (19 atoms): from 16 s (175 k-points, light settings) to 55 s (54 k-points, spin-polarised) on 4 vCPUs (Intel Xeon), summing to 89 s.", "Our DFT code, r²SCAN single point, 9 runs: from 14 s to 62 s (both of those: 19 atoms, 175 k-points, spin-polarised, light settings) on 16 vCPUs (Intel Xeon), summing to 5.0 min.", "Our DFT code, r²SCAN relaxation (19 atoms, 160 k-points, 6 steps): 30 s on 16 vCPUs (Intel Xeon).", "Our DFT code, r²SCAN single point with band energies (19 atoms, 176 k-points, bands at 116 k-points): 27 s on 16 vCPUs (Intel Xeon).", "Our DFT code, r²SCAN single point with density of states (19 atoms, 100 k-points, 800-point k-mesh for the density of states): 22 s on 16 vCPUs (Intel Xeon).", "Our DFT code, r²SCAN+SOC single point with density of states (19 atoms, 100 k-points, 800-point k-mesh for the density of states): 76 s on 16 vCPUs (Intel Xeon).", "Together these used 2.1 vCPU-hours."]}}